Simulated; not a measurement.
{"formula": "Y3Zr3CuTe2", "space_group": "P-62m", "property": "electric field gradients and quadrupole couplings", "method": {"name": "r²SCAN", "program": "dft", "known_error": "In our tests on 74 crystals, none a known magnet or with a U, 83 quadrupole couplings lay typically 10% from the measured ones, but small ones can be far off, and in four salts with nearly degenerate d orbitals Fe's Mössbauer splittings were mostly 1.6 to 3 times too large."}, "notes": ["The gradients are for atoms at rest. Vzz is the tensor's principal value of largest size. A coupling is the size of eQVzz/h, for the isotope's tabulated quadrupole moment Q (Stone, IAEA, INDC(NDS)-0833, 2021).", "Spin–orbit coupling is left out, which can move the gradients at and beside Te. In our tests it moved some heavy elements' by next to nothing, and Bi's in Bi₂Se₃ by over half.", "The gradients are those of the magnetic state, whose order, uneven filling of the orbitals or slight distortion can give a site a gradient or an asymmetry that the structure's symmetry forbids. Where it makes a site's atoms differ, the largest is given. An NQR line leaves out the hyperfine field of that order, which would split it."], "caution": "Some of these results are doubtful; see the notes after them.", "values": {"sites": {"Y": {"Vzz_1e21_V_per_m2": -7.75, "asymmetry": 0.5}, "Zr": {"Vzz_1e21_V_per_m2": 4.04, "asymmetry": 0.89, "isotope": "91Zr", "quadrupole_coupling_size_MHz": 17.2, "highest_NQR_line_MHz": 4.63}, "Cu": {"Vzz_1e21_V_per_m2": -2.78, "asymmetry": 0.0, "Vzz_axis": "along c", "isotope": "63Cu", "quadrupole_coupling_size_MHz": 14.8, "highest_NQR_line_MHz": 7.39}, "Te": {"Vzz_1e21_V_per_m2": -8.77, "asymmetry": 0.0}}}, "structure": {"cell": {"a": 7.935, "c": 4.037}, "sites": [["Y", "3f", 0.3983, 0, 0], ["Zr", "3g", 0.7725, 0, 0.5], ["Cu", "1a", 0, 0, 0], ["Te", "2d", "1/3", "2/3", 0.5]], "relaxed_in": "r²SCAN", "starting_structure": "a calculated one from the Open Quantum Materials Database"}, "ground_state": {"method": "r²SCAN", "program": "dft", "energy_above_hull_meV_per_atom": 66, "magnetic_order": "ferromagnetic", "kind_of_order_is_decided_in_this_method": false}, "notes_on_the_results": {"notes": ["By Löwdin's projections, Cu's d orbitals hold 9.57 electrons, and dxy + dx²−y² − (dxz + dyz)/2 − dz² is +0.06, with z along the axis of Vzz. These counts move charge from anions to cations, so they compare only between sites with like neighbours, and to about 0.03 electron. A positive imbalance makes Vzz more positive, but uneven p orbitals, which aren't counted, often outweigh it.", "At Y, Zr and Te, a coarser mesh of k-points may change the gradient by up to a quarter, or by 0.04 × 10²¹ V/m² where it is small.", "Where the asymmetry is near 1, Vzz's sign and axis say little.", "The remaining notes are on the crystal's structure and ground state.", "The magnetic order is undecided, since the lowest states are too close to rank with confidence. DFT often gives a metal weak moments that the real one lacks, so this one's may not be real."]}, "run_times": {"this_property": ["r²SCAN single point with electric field gradients, 2 runs (9 atoms, spin-polarised): 63 s (1,024 k-points) and 90 s (2,420 k-points) on 16 vCPUs (AMD EPYC).", "r²SCAN single point (9 atoms, 588 k-points, spin-polarised): 51 s on 16 vCPUs (AMD EPYC).", "Together these used 54 vCPU-minutes."]}}